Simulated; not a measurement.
{"formula": "CsMnAs", "space_group": "P4/nmm", "property": "dielectric response", "method": {"name": "r²SCAN+rVV10 finite displacements for the vibrations and the Born charges, by forces and Berry phases, and HSE06 perturbation theory for the electronic permittivity, at 0 K, in its magnetic order", "program": "dft", "known_error": "In our tests of this method on magnetic insulators in which HSE06 gave a value, most of them with a U, the electronic permittivity was typically 5% from the measured one (12 crystals, whose mean errors reached 10%), and the static one typically 7% (15, many measured at room temperature, whose mean errors reached 21%), but no tested crystal was made of layers or chains."}, "notes": ["Perturbation theory here doesn't take r²SCAN with spin, so the electronic permittivity is HSE06's, on the same structure.", "The indices and the reflectance, at normal incidence, hold well below the gap and above the vibrations, and the polarisability is by Clausius and Mossotti's relation. A single permittivity is a mean over directions, and the single index and the reflectance follow from the mean electronic permittivity. The principal indices are listed lowest first, and the birefringence is their spread.", "Tensors have x along a and y in the plane of a and b, and a Born tensor is that of the atom at its site's listed position, with a row for each direction of the field.", "The listed frequencies are harmonic, at Γ and transverse, with each degenerate set given once. Stability away from Γ wasn't calculated.", "The remaining notes are on the crystal's structure and ground state.", "Without a U, the gap in r²SCAN+rVV10 of a compound with moments on an open d shell can be several times too narrow.", "r²SCAN+rVV10 can choose the wrong magnetic order, or give one to a crystal that really has none."], "caution": "Some of these results are doubtful; see the notes after them.", "values": {"static_permittivity": 10.3, "electronic_permittivity": 7.07, "ionic_permittivity": 3.25, "refractive_index": 2.66, "principal_refractive_indices": [2.382, 2.787, 2.787], "birefringence": 0.405, "reflectance_below_the_gap": 0.206, "electronic_polarisability_Å3_per_formula_unit": 13.5, "static_permittivity_tensor": [[11.5, 0, 0], [0, 11.5, 0], [0, 0, 8.0]], "electronic_permittivity_tensor": [[7.76, 0, 0], [0, 7.76, 0], [0, 0, 5.67]], "born_charges_e": [{"site": "Cs", "mean": 1.25, "tensor": [[1.21, 0, 0], [0, 1.21, 0], [0, 0, 1.34]]}, {"site": "Mn", "mean": 1.21, "tensor": [[1.69, 0, 0], [0, 1.69, 0], [0, 0, 0.26]]}, {"site": "As", "mean": -2.47, "tensor": [[-2.9, 0, 0], [0, -2.9, 0], [0, 0, -1.6]]}], "infrared_active_frequencies_cm-1": [80, 92, 199, 224], "permittivity_that_each_adds": [0.9, 0.71, 1.57, 0.07], "other_optical_frequencies_cm-1": [62, 80, 113, 157, 163, 199], "highest_polar_longitudinal_frequency_cm-1": 229}, "structure": {"origin_choice": 2, "cell": {"a": 4.388, "c": 8.78}, "sites": [["Cs", "2c", 0.25, 0.25, 0.3536], ["Mn", "2a", 0.75, 0.25, 0], ["As", "2c", 0.25, 0.25, 0.8412]], "relaxed_in": "r²SCAN+rVV10", "starting_structure": "a calculated one from the Materials Project"}, "ground_state": {"method": "r²SCAN+rVV10", "program": "dft", "energy_above_hull_meV_per_atom": 0, "magnetic_order": "antiferromagnetic"}, "notes_on_the_results": {"notes": ["Of the 3.25 that the ions add to the mean permittivity, 1.57 comes from the vibration at 199 cm⁻¹ (kinetic energy 53% Mn and 47% As), 0.90 from that at 80 cm⁻¹ (49% Cs, 26% Mn and 24% As) and 0.71 from that at 92 cm⁻¹ (49% Cs, 34% As and 17% Mn). The polar vibrations' mean frequency, weighted by what each adds and taken over inverse squares, is 110 cm⁻¹.", "The lowest optical vibration's kinetic energy is 95% Cs, and the highest one's 62% Mn and 37% As.", "Where the gap without exact exchange is narrow or closed, as it is here, HSE06's electronic permittivity can be far off.", "Whether it has a gap depends on its magnetic state, since it is a metal in at least one other that was tried.", "The structure's symmetry forbids piezoelectricity.", "For comparison, the crystal was relaxed again and calculated wholly in PBEsol, with a U of 3.9 eV on Mn, without dispersion forces. Its volume there is 3.3% larger. Its gap on the k-mesh is then 1.16 eV. That gives a mean electronic permittivity of 8.05 and a static one of 12.1, with the lowest vibration at 58 cm⁻¹. That relaxation, and any run in PBEsol with phonons or Berry phases, count in this record's times, but not in its values."]}, "run_times": {"this_property": ["r²SCAN+rVV10 finite-difference Γ-point phonons with their ground state (12 atoms, 64 k-points, spin-polarised): 1.9 min on 16 vCPUs (Intel Xeon).", "r²SCAN+rVV10 single point with Berry-phase polarisation, 9 runs (12 atoms, 243 k-points, spin-polarised): 15 to 95 s each on 16 vCPUs (Intel Xeon), summing to 8.8 min.", "HSE06 single point (12 atoms, 32 k-points, spin-polarised): 28 s on 16 vCPUs (Intel Xeon).", "HSE06 DFPT permittivity and Born charges with their ground state (12 atoms, 32 k-points, 576-point k-mesh for the field's response in a reduced basis, 9-point k-mesh for the exact exchange in that response, spin-polarised): 61 min on 32 vCPUs (Intel Xeon).", "PBEsol+U single point, 2 runs (12 atoms, spin-polarised): 12 s (32 k-points) and 17 s (144 k-points) on 4 vCPUs (AMD EPYC).", "PBEsol+U relaxation (12 atoms, 32 k-points, spin-polarised, 5 steps): 17 s on 4 vCPUs (AMD EPYC).", "PBEsol+U single point with band energies (12 atoms, 144 k-points, bands at 64 k-points, spin-polarised): 14 s on 16 vCPUs (AMD EPYC).", "PBEsol+U single point with band energies, 5 runs (12 atoms, 144 k-points, spin-polarised): from 16 s (bands at 6 k-points) to 25 s (bands at 9 k-points) on 4 vCPUs (AMD EPYC), summing to 1.9 min.", "PBEsol+U DFPT Γ-point phonons, permittivity and Born charges with their ground state (12 atoms, 64 k-points, further k-points of its own for the field's response, spin-polarised): 76 s on 16 vCPUs (Intel Xeon).", "Together these used 36 vCPU-hours."]}}